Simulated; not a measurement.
{"formula": "ZnO", "space_group": "R3m", "property": "lattice thermal conductivity", "of": {"temperature_K": 600}, "method": {"name": "the phonons' Boltzmann equation with three-phonon, four-phonon and isotope scattering, and wave-like tunnelling between branches, on forces from r²SCAN", "program": "The DFT code, phono3py 4.13 and FourPhonon 1.3, with our own scripts for the force constants", "known_error": "In our tests near 300 K, some in PBEsol, crystals that were too anharmonic for this method or had imaginary modes came out at 0.3 to 4 times the measured value."}, "notes": ["An element's sites are numbered in the order in which the structure lists them.", "Wavevectors q are in the reciprocal axes of the conventional cell.", "The remaining notes are on the crystal's structure and ground state.", "The gap of an oxide of Zn, Cd, In or tetravalent Sn in r²SCAN is often half the real one."], "caution": "Some of these results are doubtful; see the notes after them.", "structure": {"cell": {"a": 3.229, "c": 23.531}, "sites": [["Zn", "3a", 0, 0, 0], ["Zn", "3a", 0, 0, 0.2221], ["Zn", "3a", 0, 0, 0.4444], ["O", "3a", 0, 0, 0.0839], ["O", "3a", 0, 0, 0.3062], ["O", "3a", 0, 0, 0.5283]], "relaxed_in": "r²SCAN", "starting_structure": "a calculated one from the Open Quantum Materials Database"}, "values": {"conductivity_W_per_m_K": null}, "ground_state": {"method": "r²SCAN", "program": "dft", "energy_above_hull_meV_per_atom": 0, "magnetic_order": "none"}, "notes_on_the_results": {"notes": ["The conductivity isn't settled, since in displacements as large as thermal motion's at 600 K the cubic forces are 31.3% of the harmonic ones, and we trust force constants of the lattice at rest only up to 30%. Its phonons' widths are on average 1.9% of their frequencies. The fitted force constants give no imaginary phonon.", "The solution itself came to 16.8 W/(m K), as a mean over directions. That and the figures below may be far off, and count as no values. In our tests, crystals that were too anharmonic mostly came out at 0.4 to 0.9 times their measured conductivities, but CuI at 4 times. The force constants were fitted to the forces in 186 randomly displaced supercells, with Born charges found by perturbation theory with r²SCAN.", "By direction, the solution came to 16.7 W/(m K) in the plane of a and b, and 17.0 along c.", "The heat capacity is 3.30 MJ/(m³ K). In displacements as large as classical thermal motion's, the cubic forces are 31% of the harmonic ones. The strongest bonds set that figure, which says little of a loosely held atom. Over all the modes, most of which carry little heat, the phonons' widths are on average 1.9% of their frequencies. Four-phonon collisions make 26% of the scattering of those that carry the heat.", "Half of the heat is carried by phonons below 77 cm⁻¹, and nine tenths below 170, in a spectrum that reaches 564 and whose widest gap runs from 266 to 380. Half is carried by free paths of over 42 nm, in modes that hold 2.0% of the heat capacity. Half is carried by phonons that are faster than 2.8 km/s, and half by those that live longer than 14 ps. These medians follow whichever modes still carry the heat, so more scattering can raise them.", "By frequency, in steps of 25 cm⁻¹ from zero, the shares of the heat are 6, 20, 24, 15, 13, 8, 5, 3 and 2%, with 4% above 225. By branch, counted from the lowest at each wavevector, the first 6 carry 17, 21, 26, 7, 5 and 6%, and the other 12 together 18%.", "These are the 8 modes with the largest shares of the heat on this mesh of 2,025 wavevectors, each with its number of equivalent wavevectors, its frequency, speed and lifetime, and their joint share: branch 3 at q = (1/15, 0, 0), ×6, 49 cm⁻¹, 6.1 km/s, 73 ps, 5.9%; branch 3 at q = (0, 1/15, 1/3), ×6, 54 cm⁻¹, 5.8 km/s, 54 ps, 3.1%; branch 3 at q = (0, 0, 1/3), ×2, 31 cm⁻¹, 6.5 km/s, 180 ps, 3.0%; branch 3 at q = (1/15, 0, 1/3), ×6, 58 cm⁻¹, 6.1 km/s, 42 ps, 2.8%; branch 1 at q = (1/15, 0, 0), ×6, 21 cm⁻¹, 2.6 km/s, 94 ps, 1.4%; branch 3 at q = (0, 1/15, 2/3), ×6, 70 cm⁻¹, 5.5 km/s, 31 ps, 1.3%; branch 3 at q = (1/15, 0, 2/3), ×6, 72 cm⁻¹, 5.7 km/s, 29 ps, 1.3%; branch 2 at q = (0, 1/15, 1/3), ×6, 26 cm⁻¹, 2.8 km/s, 87 ps, 1.2%. The modes nearest Γ also stand for the longer waves that the mesh misses, so their shares, and those of the lowest frequencies, depend on the mesh. The four-phonon rates are sampled at random, so the lifetime and share of a mode that is scattered mostly that way can be far off.", "It would be 38% higher without four-phonon scattering, 4% higher with one isotope of each element, and 1% lower by relaxation times, which treat every collision as resisting the flow. Tunnelling between modes gives 2% of it, or 0.30 W/(m K), which is left out of the shares of the heat above. Our own correction for the longest sound waves, which phono3py's mesh samples poorly, gives 9% of the conductivity. In grains of 100 nm, whose walls scatter every phonon, it is 10.7 W/(m K), or 63% as much. Of the heat in those grains, tunnelling aside, half is carried below 100 cm⁻¹ and nine tenths below 194, and the lowest three branches carry 51%. With tunnelling, the conductivity within such a grain is 10.7 W/(m K) along a, 10.7 along b and 10.5 along c.", "By the fitted force constants, the lowest optical mode at Γ is 79 cm⁻¹, moving the atoms mostly perpendicular to c, with 85% of its kinetic energy on Zn (50% on Zn1 and 34% on Zn2) and 15% on O; and the lowest mode of the waves that double the cell, at q = (0, 0, 3/2), is 49 cm⁻¹, moving the atoms mostly perpendicular to c, with 82% of its kinetic energy on Zn (51% on Zn3 and 24% on Zn1) and 18% on O (11% on O1). A mode can be low because its atoms are heavy, so these shares needn't show which atom is held most loosely.", "A separate calculation of its harmonic spectrum, by frozen waves, found no imaginary mode at its own wavevectors."]}, "run_times": {"this_property": ["Drawing of randomly displaced supercells: 1 s on 4 vCPUs (AMD EPYC).", "r²SCAN single point, 188 runs: from 8 s (18 atoms, 20 k-points) to 26 s (30 atoms, 20 k-points) on 4 vCPUs (AMD EPYC), summing to 46 min.", "r²SCAN single point, 2 runs (30 atoms, 36 k-points): 10 to 12 s each on 16 vCPUs (AMD EPYC).", "r²SCAN DFPT permittivity and Born charges with their ground state (6 atoms, 432 k-points, further k-points of its own for the field's response): 25 s on 16 vCPUs (AMD EPYC).", "phono3py and FourPhonon, phonon Boltzmann transport with three-phonon scattering and randomly sampled four-phonon processes, after a fit of force constants to given forces (6 atoms, 2,025 three-phonon q-points): 3.0 min on 16 vCPUs (AMD EPYC).", "Together these used 4.1 vCPU-hours."]}}